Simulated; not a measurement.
{"formula": "Bi2O3", "space_group": "P2_1/c", "property": "point defect", "of": {"defect": "Pb on Bi's site", "site": ["Bi", "4e", 0.0239, 0.1822, 0.3624]}, "method": {"name": "HSE06 supercell at one k-point, with the atoms held where r²SCAN left them after a search in PBEsol, and corrected for its size", "program": "VASP 6.6.1, with our DFT code for the band gap and the permittivities, and pydefect 0.10.1 for the correction", "known_error": "Only two deep acceptors' levels were checked, which were 0.06 and 0.13 eV deeper than measured."}, "notes": ["Spin–orbit coupling is left out, and could move a level in the 6p shell of Pb by half an eV or more, though hardly one in its 6s shell.", "Only the nearest neighbours are listed, so longer bonds may be left out.", "In such a compound of Bi, HSE06's gap may be too wide as well as too narrow, and the levels' depths err with it.", "The remaining notes are on the crystal's structure and ground state.", "With spin–orbit coupling a gap in r²SCAN is usually too narrow, so it needn't be nearer the real one than the gap without."], "values": {"host_band_gap_eV": 3.37, "stable_charges": [1, -1], "transition_levels": [{"charges": "+1/-1", "above_valence_band_eV": 0.92, "below_conduction_band_eV": 2.45}]}, "structure": {"cell": {"a": 5.869, "b": 8.224, "c": 7.514, "beta": 112.92}, "sites": [["Bi", "4e", 0.0239, 0.1822, 0.3624], ["Bi", "4e", 0.4588, 0.5418, 0.723], ["O", "4e", 0.2321, 0.5287, 0.991], ["O", "4e", 0.265, 0.5478, 0.373], ["O", "4e", 0.2771, 0.1964, 0.2086]], "relaxed_in": "r²SCAN", "starting_structure": "a measured one from the Crystallography Open Database"}, "ground_state": {"method": "r²SCAN", "program": "our DFT code", "energy_above_hull_meV_per_atom": 0, "magnetic_order": "none"}, "notes_on_the_results": {"notes": ["Charges from +1 to −1 were calculated, in a supercell of 60 atoms whose images lie 10.1 Å apart. There, at one mean-value k-point, away from Γ, VASP relaxed eight defect structures with PBEsol, and then, with r²SCAN, the best at each charge that the defect held. A relaxation stops, often at its first step in the second functional, once it is predicted to gain under 4 meV more in the first or 8 meV in the second, and that gain is counted. One that runs out of steps may have up to 50 meV left. The size correction (after Kumagai and Oba) uses a static permittivity of 22 to 42 by axis. Of two sites it is on the one that is lowest at a charge of −1, by 0.14 eV in PBEsol. Its other charges were started only there, and on another site its levels may differ.", "VASP then ran HSE06 on four of the defect's structures and on the perfect cell, with the atoms held. Those are the states that were stable in r²SCAN or might become so, and the hybrid hasn't tested any other charge. The valence-band top is the perfect cell's highest level, moved by r²SCAN's step from its k-point to the true top, and the gap of 3.4 eV is HSE06's by our DFT code. These values leave out spin–orbit coupling, which narrows the ground state's gap by 0.28 eV.", "As the Fermi level rises through the gap, the defect's charge goes from +1 to −1. (+1/−1) lies 0.92 eV above the valence-band top and 2.45 eV below the conduction-band bottom. It takes more than one electron at once (negative U), and there the charge 0 lies 0.28 eV higher.", "Counting from the valence-band top, the study from r²SCAN's energies, in the same gap, has (+1/−1) at 0.88 eV.", "At a charge of −1, it has 5 O at 2.29 to 2.72 Å, where Bi had 5 O at 2.12 to 2.64 Å. At a charge of +1, it has 5 O at 2.14 to 2.30 Å, where Bi had 4 O at 2.12 to 2.52 Å, and lies 0.3 Å off the site.", "The remaining notes are on the crystal's structure and ground state.", "Without spin–orbit coupling, a wide gap in r²SCAN of an oxide of Bi is typically within about 10% of the measured edge of absorption."]}, "run_times": {"this_property": ["Our DFT code, r²SCAN single point (20 atoms, 36 k-points): 8 s on 4 vCPUs (Intel Xeon).", "Our DFT code, HSE06 single point with band energies (20 atoms, 36 k-points, bands at 4 k-points): 87 s on 16 vCPUs (AMD EPYC).", "Our DFT code, r²SCAN single point with band energies (20 atoms, 60 k-points, bands at 4 k-points): 14 s on 4 vCPUs (Intel Xeon).", "Our DFT code, r²SCAN DFPT Γ-point phonons, permittivity and Born charges with their ground state (20 atoms, 48 k-points, 48-point k-mesh for the density and further k-points of its own for the field's response): 55 s on 16 vCPUs (AMD EPYC).", "pydefect, finite-size charge corrections, 19 runs: 2 to 4 s each on 4 vCPUs, summing to 51 s.", "Its runs, timed or not, include those on the perfect crystal, and the semilocal search for the defect's structures."]}}